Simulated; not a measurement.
{"formula": "K2InCrBr6", "space_group": "P2_1/c", "property": "electric field gradients and quadrupole couplings", "method": {"name": "r²SCAN+U+rVV10 (U = 1 eV on Cr)", "program": "dft", "known_error": "In our tests on 74 crystals, none a known magnet or with a U, 83 quadrupole couplings lay typically 10% from the measured ones, but small ones can be far off, and in four salts with nearly degenerate d orbitals Fe's Mössbauer splittings were mostly 1.6 to 3 times too large."}, "notes": ["The gradients are for atoms at rest. Vzz is the tensor's principal value of largest size. A coupling is the size of eQVzz/h, for the isotope's tabulated quadrupole moment Q (Stone, IAEA, INDC(NDS)-0833, 2021). A site's number counts its element's sites in the structure's order.", "Spin–orbit coupling is left out, which can move the gradients at and beside In. In our tests it moved some heavy elements' by next to nothing, and Bi's in Bi₂Se₃ by over half.", "The gradients are those of the magnetic state, whose order, uneven filling of the orbitals or slight distortion can give a site a gradient or an asymmetry that the structure's symmetry forbids. Where it makes a site's atoms differ, the largest is given. An NQR line leaves out the hyperfine field of that order, which would split it.", "The remaining notes are on the crystal's structure and ground state.", "In our tests on five chlorides and bromides, the gap in r²SCAN with a U was up to 1.5 eV too narrow.", "r²SCAN+U+rVV10 can choose the wrong magnetic order, or give one to a crystal that really has none."], "values": {"sites": {"K": {"Vzz_1e21_V_per_m2": -0.79, "asymmetry": 0.31, "isotope": "39K", "quadrupole_coupling_size_MHz": 1.15, "highest_NQR_line_MHz": 0.585}, "In": {"Vzz_1e21_V_per_m2": 1.34, "asymmetry": 0.3, "isotope": "115In", "quadrupole_coupling_size_MHz": 25.1, "highest_NQR_line_MHz": 4.15}, "Cr": {"Vzz_1e21_V_per_m2": -0.41, "asymmetry": 0.45, "isotope": "53Cr", "quadrupole_coupling_size_MHz": 1.49, "highest_NQR_line_MHz": 0.768}, "Br1": {"Vzz_1e21_V_per_m2": 27.1, "asymmetry": 0.17, "Vzz_axis": "towards a neighbouring Cr", "isotope": "79Br", "quadrupole_coupling_size_MHz": 202, "highest_NQR_line_MHz": 101}, "Br2": {"Vzz_1e21_V_per_m2": 26.1, "asymmetry": 0.03, "Vzz_axis": "towards a neighbouring Cr", "isotope": "79Br", "quadrupole_coupling_size_MHz": 194, "highest_NQR_line_MHz": 97.2}, "Br3": {"Vzz_1e21_V_per_m2": 27.0, "asymmetry": 0.04, "Vzz_axis": "towards a neighbouring Cr", "isotope": "79Br", "quadrupole_coupling_size_MHz": 202, "highest_NQR_line_MHz": 101}}}, "structure": {"cell": {"a": 7.312, "b": 7.91, "c": 13.022, "beta": 124.4}, "sites": [["K", "4e", 0.2873, 0.086, 0.7544], ["In", "2a", 0, 0, 0], ["Cr", "2d", 0.5, 0, 0.5], ["Br", "4e", 0.1745, 0.0192, 0.2731], ["Br", "4e", 0.2581, 0.6673, 0.0475], ["Br", "4e", 0.383, 0.2213, 0.0472]], "relaxed_in": "r²SCAN+U+rVV10 (U = 1 eV on Cr)", "starting_structure": "a calculated one from the Alexandria database"}, "ground_state": {"method": "r²SCAN+U+rVV10", "program": "dft", "energy_above_hull_meV_per_atom": 53, "magnetic_order": "antiferromagnetic"}, "notes_on_the_results": {"notes": ["By Löwdin's projections, Br1's p orbital along the axis of Vzz holds 1.66 electrons, and the two across it 1.92 each on average; Br2's p orbital along the axis of Vzz holds 1.67 electrons, and the two across it 1.92 each on average; Br3's p orbital along the axis of Vzz holds 1.66 electrons, and the two across it 1.92 each on average. These counts move charge from anions to cations, so they compare only between sites with like neighbours, and to about 0.03 electron. In our tests such counts followed large changes of a gradient, but not always those of about 10%."]}, "run_times": {"this_property": ["r²SCAN+U+rVV10 single point with electric field gradients (40 atoms, 32 k-points, spin-polarised): 71 s on 16 vCPUs (Intel Xeon).", "r²SCAN+U+rVV10 single point (40 atoms, 32 k-points, spin-polarised): 1.9 min on 16 vCPUs (Intel Xeon).", "Together these used 49 vCPU-minutes."]}}